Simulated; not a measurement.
{"formula": "CaCu", "space_group": "P2_1/m", "property": "surface energy and work function", "of": {"face": "(0 0 1)", "termination": "Ca, with Cu at 1.17 Å beneath it as cut"}, "method": {"name": "r²SCAN on a slab", "program": "dft", "known_error": "In our r²SCAN tests, work functions were 0.2 eV too low on average and up to 0.7 (37 faces of 16 crystals), and five elements' mean surface energies within 21% of measurement; compounds' are untested."}, "notes": ["The surface stress is rough: in our test on one face of a metal, it went from 0.8 to 1.9 N/m with the mesh and the thickness.", "The cut breaks 24.7 Ca–Cu (2.98 to 3.09 Å) and 16.4 Ca–Ca (3.71 to 3.76 Å) bonds per nm², for the two new faces together.", "The slab is bare and stoichiometric. A learned potential (PET-OMat) chose its cut and starting positions, from which r²SCAN relaxed it. A reconstruction may have been missed, and no other thickness was tried."], "structure": {"cell": {"a": 5.758, "b": 4.228, "c": 19.425, "beta": 94.47}, "sites": [["Ca", "2e", 0.0505, 0.25, 0.1716], ["Ca", "2e", 0.4347, 0.25, 0.7718], ["Ca", "2e", 0.6418, 0.25, 0.5719], ["Ca", "2e", 0.7399, 0.25, 0.972], ["Ca", "2e", 0.8498, 0.25, 0.3714], ["Cu", "2e", 0.1027, 0.25, 0.5115], ["Cu", "2e", 0.2481, 0.25, 0.9114], ["Cu", "2e", 0.3104, 0.25, 0.3113], ["Cu", "2e", 0.5574, 0.25, 0.1113], ["Cu", "2e", 0.8956, 0.25, 0.7115]], "relaxed_in": "r²SCAN", "starting_structure": "a calculated one from the Materials Project", "slab": {"atoms": 20, "thickness_A": 19.4, "surface_cell": {"a": 4.23, "b": 5.76, "gamma": 90.0}}}, "values": {"surface_energy_J_per_m2": 0.86, "work_function_eV": 2.51, "tensile_surface_stress_averaged_over_directions_N_per_m": 0.9, "outer_atoms_move_out_from_slab_middle_A": {"Ca": -0.16}}, "ground_state": {"method": "r²SCAN", "program": "dft", "energy_above_hull_meV_per_atom": 0, "magnetic_order": "none"}, "run_times": {"this_property": ["The learned potential PET-OMat, first guess at the structure, which DFT may not use (20 atoms): 12 s on 4 vCPUs (AMD EPYC).", "The learned potential PET-OMat, screening and relaxations of candidate slabs, 3 runs (at most 112 atoms): from 63 s (1 face) to 3.1 min (16 faces) on 16 vCPUs (AMD EPYC), summing to 5.5 min.", "r²SCAN relaxation in a fixed cell, 3 runs (cell with vacuum, 4 steps): from 28 s (20 atoms, 63 k-points) to 98 s (40 atoms, 18 k-points) on 16 vCPUs (AMD EPYC), summing to 3.0 min.", "r²SCAN single point, 6 runs: from 38 s (20 atoms, 130 k-points, cell with vacuum) to 94 s (40 atoms, 39 k-points, cell with vacuum) on 16 vCPUs (AMD EPYC), summing to 5.6 min.", "Together these used 3.8 vCPU-hours.", "These runs were for 3 cuts of its faces together."]}}